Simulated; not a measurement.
{"formula": "Li2In2TeSe3", "space_group": "C2", "property": "refractive index and optical absorption", "method": {"name": "r²SCAN+rVV10 by independent particles, moved to HSE06's gap, without excitons, local fields, phonons or spin–orbit coupling", "program": "dft", "known_error": "In our tests on 54 crystals with direct gaps over 1.2 eV, it missed the refractive index measured below the gap by 3% on average, while Abbe numbers were about a quarter too high, and absorption near the edge was often only half the measured."}, "notes": ["If p, d or f levels of Te form a band edge, spin–orbit coupling mixes them, which can shrink the spread between polarisations.", "The onsets share the error of HSE06's gap. In our tests on 150 semiconductors to which it gave 1 to 4 eV, HSE06 missed the measured gap by 0.3 eV on average, and was up to about 1 eV too narrow in ionic ones.", "The remaining notes are on the crystal's structure and ground state.", "The gap in r²SCAN+rVV10 is typically 20 to 30% too narrow, by our tests.", "With spin–orbit coupling a gap in r²SCAN+rVV10 is usually too narrow, so it needn't be nearer the real one than the gap without."], "caution": "Some of these results are doubtful; see the notes after them.", "structure": {"cell": {"a": 13.285, "b": 6.017, "c": 6.141, "beta": 116.66}, "sites": [["Li", "4c", 0.1364, 0, 0.8675], ["In", "4c", 0.1261, 0.4723, 0.3833], ["Te", "2a", 0, 0.7527, 0], ["Se", "2b", 0, 0.2173, 0.5], ["Se", "4c", 0.2495, 0.7275, 0.7496]], "relaxed_in": "r²SCAN+rVV10", "starting_structure": "a calculated one from the Open Quantum Materials Database"}, "values": {"refractive_index_at_long_wavelengths": 2.41, "electronic_permittivity": 5.81, "refractive_index_at_589_nm": 2.63, "refractive_index_at_589_nm_by_polarisation": {"along c": 2.61, "along b": 2.63, "perpendicular to the bc plane": 2.64}, "birefringence_at_long_wavelengths": 0.018, "birefringence_at_589_nm": 0.024, "abbe_number": null, "onset_of_direct_absorption_at_1_per_μm_eV": 2.5, "onset_above_band_gap_eV": 0.1, "onset_of_direct_absorption_at_10_per_μm_eV": 3.2, "direct_absorption_at_589_nm_per_μm": 0, "efficiency_of_an_ideal_solar_cell_0.5_μm_thick_by_direct_absorption_percent": 12.4}, "ground_state": {"method": "r²SCAN+rVV10", "program": "dft", "energy_above_hull_meV_per_atom": 6, "magnetic_order": "none"}, "notes_on_the_results": {"notes": ["Every transition is moved up by 0.45 eV, which makes the least direct gap 2.40 eV, as in HSE06. That is also its band gap.", "The transition across r²SCAN+rVV10's least direct gap, at Γ, is allowed: its Kane energy 2|p|²/m is 2.68 eV, as a mean over polarisations.", "Some polarisation reaches 1 per μm at 2.41 eV, and at 2.65 eV all of them do, a spread of 0.23 eV. The first polarisation lies at 5° from a and the last nearly perpendicular to the ab plane, 89° apart.", "Up to 9 eV, the mean ε₂, smoothed by 0.1 eV, has a peak of 8.3 at 5.8 eV.", "The mean index rises by 0.2598 from 656 to 486 nm, for an Abbe number of 6.3, which doesn't count, since the crystal absorbs at or near those wavelengths.", "Sunlight (AM1.5G) offers 7.5 mA/cm² above the band gap of 2.40 eV, of which a film 500 nm thick on a mirror, with no reflection at its front, absorbs 6.4. With only the radiative loss of a perfect absorber with that gap, a film's efficiency would be 12.4%.", "Spin–orbit coupling, which is left out, narrows the least direct gap by 0.15 eV, and may move the onsets by as much."]}, "run_times": {"this_property": ["HSE06 single point with band energies (8 atoms, 48 k-points, bands at 4 k-points): 14 s on 16 vCPUs (AMD EPYC).", "r²SCAN+rVV10 single point with independent-particle optics (8 atoms, 75 k-points, 88 bands, k·p interpolation between the k-points): 25 s on 4 vCPUs (AMD EPYC).", "r²SCAN+rVV10 single point with independent-particle optics (8 atoms, 75 k-points, 1 k-point for the optics, 16 empty bands): 30 s on 4 vCPUs (AMD EPYC).", "Together these used 7.4 vCPU-minutes."]}}